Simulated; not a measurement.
{"formula": "Cr5Si3", "space_group": "I4/mcm", "property": "Raman spectrum", "method": {"name": "harmonic modes at Γ, from force constants by displacements in r²SCAN", "program": "The DFT code, with our own scripts for the modes and their symmetries", "known_error": "In our tests on 8 metals, half of 23 measured Raman lines were met within 2.1%, but three were 13 to 15% off."}, "notes": ["Only a few kinds of bond are examined in naming a mode's motion, so it may also stretch others.", "The lines' areas aren't calculated.", "The magnetic order has less symmetry than the atoms, and the modes are averaged over its domains, so any splitting that it causes is left out.", "Scattering by magnons is left out.", "The k-points can move a metal's low modes far: in our tests a denser mesh raised one by half in one metal, and made a large imaginary one real in another.", "The remaining notes are on the crystal's structure and ground state.", "A real form can lie above another if it is made at high pressure or temperature. DFT can also misrank two forms, as r²SCAN puts rutile above anatase, and hcp Co above bcc.", "r²SCAN puts the magnetic metals Cr, Fe and Co too low in energy beside many of their compounds, so one that has been made can seem unstable, most of all where that element is among its competing phases.", "r²SCAN can give a metal moments that are too large, or that the real one lacks, and can choose the wrong order."], "caution": "Some of these results are doubtful; see the notes after them.", "structure": {"cell": {"a": 9.172, "c": 4.637}, "sites": [["Cr", "4b", 0, 0.5, 0.25], ["Cr", "16k", 0.078, 0.2262, 0], ["Si", "4a", 0, 0, 0.25], ["Si", "8h", 0.1647, 0.6647, 0]], "relaxed_in": "r²SCAN", "starting_structure": "a measured one from the Crystallography Open Database"}, "values": {"lines_allowed_by_symmetry": 15, "strongest_line_cm-1": null, "strongest_line_percent_of_area": null, "strongest_line_efficiency_1e-9_per_cm_per_sr": null, "total_efficiency_1e-9_per_cm_per_sr": null, "lines": [{"frequency_cm-1": 97, "symmetry": "B2g", "kinetic_energy_and_motion": "Cr 90%"}, {"frequency_cm-1": 162, "symmetry": "Eg", "kinetic_energy_and_motion": "Cr 76%, Si 24%"}, {"frequency_cm-1": 185, "symmetry": "B1g", "kinetic_energy_and_motion": "Cr 75%, Si 25%"}, {"frequency_cm-1": 191, "symmetry": "Eg", "kinetic_energy_and_motion": "Cr 88%"}, {"frequency_cm-1": 216, "symmetry": "B1g", "kinetic_energy_and_motion": "Cr 100%"}, {"frequency_cm-1": 223, "symmetry": "A1g", "kinetic_energy_and_motion": "Cr 83%, Si 17%"}, {"frequency_cm-1": 234, "symmetry": "Eg", "kinetic_energy_and_motion": "Cr 66%, Si 34%"}, {"frequency_cm-1": 240, "symmetry": "B2g", "kinetic_energy_and_motion": "Cr 99%"}, {"frequency_cm-1": 258, "symmetry": "A1g", "kinetic_energy_and_motion": "Cr 98%"}, {"frequency_cm-1": 263, "symmetry": "B2g", "kinetic_energy_and_motion": "Cr 100%"}, {"frequency_cm-1": 315, "symmetry": "Eg", "kinetic_energy_and_motion": "Si 55%, Cr 45%; stretches Cr–Si"}, {"frequency_cm-1": 362, "symmetry": "Eg", "kinetic_energy_and_motion": "Si 76%, Cr 24%; stretches Cr–Si"}, {"frequency_cm-1": 406, "symmetry": "B1g", "kinetic_energy_and_motion": "Si 75%, Cr 25%; stretches Cr–Si"}, {"frequency_cm-1": 415, "symmetry": "B2g", "kinetic_energy_and_motion": "Si 89%; stretches Cr–Si"}, {"frequency_cm-1": 437, "symmetry": "A1g", "kinetic_energy_and_motion": "Si 82%, Cr 18%; stretches Cr–Si"}], "optical_modes_by_where_symmetry_allows_them": {"Raman": "3A1g + 3B1g + 4B2g + 5Eg", "infrared": "3A2u + 7Eu", "neither Raman nor infrared": "A1u + 4A2g + 2B1u + B2u"}}, "ground_state": {"method": "r²SCAN", "program": "dft", "energy_above_hull_meV_per_atom": 26, "magnetic_order": "antiferromagnetic"}, "notes_on_the_results": {"notes": ["In frozen waves, with the same functional and other k-points, the mode nearest to the one at 97 cm⁻¹ lies at 126, so that frequency is doubtful.", "In r²SCAN the crystal has no gap, so any laser would be in resonance.", "A separate calculation of its harmonic spectrum, by frozen waves, found no imaginary mode at its own wavevectors.", "The remaining notes are on the crystal's structure and ground state.", "The crystal lies 26 meV per atom above another structure of this formula, one built by analogy with a form of Mn₅Si₃, in space group P6_3/mcm.", "In its magnetic order, a distortion strains the crystal by up to 0.6% and shifts atoms by up to 0.04 Å, which is averaged out in the structure that is given."]}, "run_times": {"this_property": ["r²SCAN finite-difference Γ-point phonons with their ground state (16 atoms, 540 k-points, spin-polarised): 84 min on 16 vCPUs (AMD EPYC)."]}}